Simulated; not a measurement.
{"formula": "Pd4Pt5Zn", "space_group": "P4/mmm", "property": "electric field gradients and quadrupole couplings", "method": {"name": "r²SCAN", "program": "dft", "known_error": "In our tests on 74 crystals, 83 quadrupole couplings of various elements lay typically 10% from the measured ones, and within 25% four times in five, though small ones can be far off."}, "notes": ["Spin–orbit coupling is left out, which can move the gradients at and beside Pt. In our tests it moved some heavy elements' by next to nothing, and Bi's in Bi₂Se₃ by over half."], "caution": "Some of these results are doubtful; see the notes after them.", "structure": {"cell": {"a": 2.774, "c": 19.345}, "sites": [["Pd", "2g", 0, 0, 0.101], ["Pd", "2g", 0, 0, 0.3042], ["Pt", "1c", 0.5, 0.5, 0], ["Pt", "2h", 0.5, 0.5, 0.2019], ["Pt", "2h", 0.5, 0.5, 0.4079], ["Zn", "1b", 0, 0, 0.5]], "relaxed_in": "r²SCAN", "starting_structure": "a calculated one from the Alexandria database"}, "values": {"sites": null}, "ground_state": {"method": "r²SCAN", "program": "dft", "energy_above_hull_meV_per_atom": 27, "magnetic_order": "none"}, "notes_on_the_results": {"notes": ["The gradients are for atoms at rest. Vzz is the tensor's principal value of largest size, in 10²¹ V/m², and η its asymmetry. A site's number counts its element's sites in the structure's order. None is given as a value, since a gradient at Pt didn't settle.", "At Pt1, Vzz = +0.59 along c and η = 0.", "The gradient at Pt2 didn't settle, since its Vzz of about −0.64 changes by 0.22 on a coarser mesh of k-points.", "At Pt3, Vzz = +7.44 along c and η = 0.", "By Löwdin's projections, Pt1's d orbitals hold 8.94 electrons, and dxy + dx²−y² − (dxz + dyz)/2 − dz² is −0.05, with z along the axis of Vzz; Pt3's d orbitals hold 9.16 electrons, and dxy + dx²−y² − (dxz + dyz)/2 − dz² is −0.12, with z along the axis of Vzz. These counts move charge from anions to cations, so they compare only between sites with like neighbours, and to about 0.03 electron. A positive imbalance makes Vzz more positive, but uneven p orbitals, which aren't counted, often outweigh it.", "Vzz at other sites: Pd1 +2.95, Pd2 +0.06, Zn −2.72.", "At another element's site that isn't called unsure, a coarser mesh of k-points may change the gradient by up to a quarter, or by 0.04 × 10²¹ V/m² where it is small."]}, "run_times": {"this_property": ["r²SCAN single point with electric field gradients (10 atoms, 2,646 k-points, 800 eV cutoff): 56 s on 16 vCPUs (AMD EPYC).", "r²SCAN single point with electric field gradients (10 atoms, 1,296 k-points, 800 eV cutoff): 2.0 min on 4 vCPUs (AMD EPYC).", "r²SCAN single point (10 atoms, 676 k-points): 35 s on 4 vCPUs (AMD EPYC).", "Together these used 25 vCPU-minutes."]}}